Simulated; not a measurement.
{"formula": "Tl2InUTe4", "space_group": "P2/m", "property": "band gap", "method": {"name": "HSE06, without phonons or spin–orbit coupling", "program": "dft", "known_error": "In our tests HSE06 left no gap in two magnets that are measured to have one of about 1 eV or more."}, "notes": ["The calculation keeps the crystal's symmetry, so it could miss a gap that needs orbitals or charges to order, or atoms to pair.", "The remaining notes are on the crystal's structure and ground state.", "A partly filled 5f shell has several states in r²SCAN, and a calculation can end in one that is up to 0.1 eV per atom above the lowest, with another gap and another ranking of the magnetic orders. In our tests, r²SCAN's volumes for metals with moments on uranium ran from 4% too small to 7% too large.", "DFT can miss strong correlation in the 5f bands of uranium, so the real states at the Fermi level may be quite different.", "r²SCAN+rVV10 can give a metal moments that are too large, or that the real one lacks, and can choose the wrong order."], "caution": "The crystal's structure or ground state is in some doubt; see the notes after the results.", "values": {"band_gap_eV": 0.0}, "structure": {"cell": {"a": 7.872, "b": 4.329, "c": 8.44, "beta": 107.71}, "sites": [["Tl", "1a", 0, 0, 0], ["Tl", "1e", 0.5, 0.5, 0], ["In", "1f", 0, 0.5, 0.5], ["U", "1g", 0.5, 0, 0.5], ["Te", "2m", 0.2306, 0, 0.71], ["Te", "2n", 0.2612, 0.5, 0.279]], "relaxed_in": "r²SCAN+rVV10", "starting_structure": "a calculated one from the Alexandria database"}, "ground_state": {"method": "r²SCAN+rVV10", "program": "dft", "energy_above_hull_meV_per_atom": 58, "band_gap_eV": 0.0, "band_gap_with_spin_orbit_eV": 0.0, "magnetic_order": "antiferromagnetic"}, "notes_on_the_results": {"notes": ["The remaining notes are on the crystal's structure and ground state.", "The ground state's moments on uranium are the spins alone, without the orbital moments that spin–orbit coupling brings. The real moments on uranium, and their order, may be quite different, and in many such metals they vanish."]}, "run_times": {"this_property": ["HSE06 single point with band energies, 2 runs (16 atoms, 30 k-points, bands at 12 k-points, spin-polarised): 20 to 28 min each on 32 vCPUs (Intel Xeon).", "PBEsol+U single point, 4 runs (16 atoms, 6 k-points, spin-polarised): 23 s to 5.3 min each on 4 vCPUs (Intel Xeon), summing to 9.6 min.", "PBEsol+U search for the lowest filling of the orbitals (16 atoms, 6 k-points, spin-polarised, light settings): 5.8 min on 4 vCPUs (Intel Xeon).", "Together these used 26 vCPU-hours."]}}